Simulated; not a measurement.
{"formula": "Y3Cu3Sb4", "space_group": "I-43d", "property": "lattice thermal conductivity", "of": {"temperature_K": 600}, "method": {"name": "the phonons' Boltzmann equation with three-phonon, four-phonon and isotope scattering, and wave-like tunnelling between branches, on forces from r²SCAN", "program": "The DFT code, phono3py 4.13 and FourPhonon 1.3, with our own scripts for the force constants", "known_error": "In our test of r²SCAN near 300 K on 44 crystals that are bonded in three dimensions, it lay typically 13% above single crystals' measured values and 50% above polycrystals', and one in ten was off by a factor of 2."}, "notes": ["The crystal is taken as perfectly ordered, and any mixing of its elements on one kind of site, as in a solid solution, would usually lower the conductivity, and greatly if their masses differ widely.", "The conductivity is a mean over directions, for the perfect lattice as it is at 0 K, whether or not that survives to this temperature.", "The force constants were fitted to the forces in 50 randomly displaced supercells, with Born charges found by perturbation theory with r²SCAN.", "The strongest bonds set the cubic forces' share, which says little of a loosely held atom.", "The carriers' medians are weighted by the heat that each mode carries, and that of the free path needn't be the product of the other two. These medians follow whichever modes still carry the heat, so more scattering can raise them.", "Branches are counted from the lowest at each wavevector.", "The phonons' mesh has 343 wavevectors, and a listed mode's share of the heat is that of all its equivalent wavevectors together. The modes nearest Γ also stand for the longer waves that the mesh misses, so their shares, and those of the lowest frequencies, depend on the mesh.", "Tunnelling between branches is in the conductivity, and is left out of the shares of the heat and of the medians.", "The grains' walls are taken to scatter every phonon.", "Wavevectors q are in the reciprocal axes of the conventional cell.", "The values leave out spin–orbit coupling."], "caution": "The crystal's structure or ground state is in some doubt; see the notes after the results.", "structure": {"cell": {"a": 9.569}, "sites": [["Y", "12a", 0.375, 0, 0.25], ["Cu", "12b", 0.875, 0, 0.25], ["Sb", "16c", 0.0782, 0.0782, 0.0782]], "relaxed_in": "r²SCAN", "starting_structure": "a calculated one from the Materials Project"}, "values": {"conductivity_W_per_m_K": 1.3, "isotopically_pure_conductivity_W_per_m_K": 1.3, "conductivity_in_100_nm_grains_W_per_m_K": 1.1, "frequency_below_which_heat_is_carried_in_100_nm_grains_cm-1": {"50%": 54, "90%": 138}, "percent_of_heat_by_the_lowest_three_branches_in_100_nm_grains": 65, "lattice_thermal_diffusivity_mm2_per_s": 0.69, "isochoric_heat_capacity_MJ_per_m3_K": 1.87, "heat_carriers": {"median_free_path_nm": 12, "median_speed_km_per_s": 2.4, "median_lifetime_ps": 4.6, "percent_of_heat_capacity_that_carries_half_the_heat": 0.79}, "frequency_below_which_heat_is_carried_cm-1": {"50%": 47, "90%": 132}, "percent_of_heat_by_frequency_cm-1": {"0 to 20": 15, "20 to 40": 23, "40 to 60": 26, "60 to 80": 11, "80 to 100": 8, "100 to 120": 5, "120 to 140": 4, "140 to 160": 6, "over 160": 2}, "percent_of_heat_by_branch": {"1": 23, "2": 21, "3": 27, "4": 2, "5": 1, "6": 1, "7 to 60": 25}, "modes_that_carry_the_most_heat": [{"branch": 3, "at": "q = (1/7, 1/7, 0)", "equivalent_wavevectors": 12, "frequency_cm-1": 32, "speed_km_per_s": 4.5, "lifetime_ps": 10, "percent_of_heat": 11.3}, {"branch": 1, "at": "q = (1/7, 1/7, 0)", "equivalent_wavevectors": 12, "frequency_cm-1": 19, "speed_km_per_s": 2.6, "lifetime_ps": 23, "percent_of_heat": 9.0}, {"branch": 3, "at": "q = (2/7, 1/7, 1/7)", "equivalent_wavevectors": 24, "frequency_cm-1": 55, "speed_km_per_s": 4.1, "lifetime_ps": 4.7, "percent_of_heat": 6.6}, {"branch": 2, "at": "q = (1/7, 1/7, 0)", "equivalent_wavevectors": 12, "frequency_cm-1": 19, "speed_km_per_s": 2.7, "lifetime_ps": 16, "percent_of_heat": 6.3}, {"branch": 2, "at": "q = (2/7, 1/7, 1/7)", "equivalent_wavevectors": 24, "frequency_cm-1": 32, "speed_km_per_s": 2.5, "lifetime_ps": 7.3, "percent_of_heat": 3.7}, {"branch": 1, "at": "q = (2/7, 1/7, 1/7)", "equivalent_wavevectors": 24, "frequency_cm-1": 32, "speed_km_per_s": 2.4, "lifetime_ps": 6.6, "percent_of_heat": 3.2}, {"branch": 3, "at": "q = (2/7, 0, 0)", "equivalent_wavevectors": 6, "frequency_cm-1": 45, "speed_km_per_s": 4.3, "lifetime_ps": 7.5, "percent_of_heat": 3.2}, {"branch": 3, "at": "q = (3/7, 1/7, 0)", "equivalent_wavevectors": 24, "frequency_cm-1": 68, "speed_km_per_s": 3.4, "lifetime_ps": 3.6, "percent_of_heat": 3.1}], "heat_capacity_weighted_anharmonic_linewidth_percent_of_frequency": 2.4, "cubic_forces_at_classical_thermal_displacements_percent_of_harmonic": 25, "four_phonon_percent_of_heat_carrying_phonons_scattering": 11, "tunnelling_percent_of_conductivity": 19}, "ground_state": {"method": "r²SCAN", "program": "dft", "energy_above_hull_meV_per_atom": 8, "magnetic_order": "none"}, "notes_on_the_results": {"notes": ["The conductivity would be 11% higher without four-phonon scattering, and unchanged in the relaxation-time approximation.", "Our own correction for the longest sound waves, which phono3py's mesh samples poorly, gives 12% of the conductivity.", "Tunnelling isn't calculated again for the mean values without four-phonon scattering, with one isotope of each element and in grains, but is held at 0.24 W/(m K).", "By the fitted force constants, the lowest optical mode at Γ is 77 cm⁻¹, with 61% of its kinetic energy on Y and 30% on Sb; and the lowest mode of the waves that double the cell, at N, is 58 cm⁻¹, moving the atoms mostly across the wavevector, with 44% of its kinetic energy on Sb, 34% on Y and 22% on Cu.", "A separate calculation of its harmonic spectrum, by frozen waves, found no imaginary mode at its own wavevectors.", "The remaining notes are on the crystal's structure and ground state.", "In r²SCAN, a gap as narrow as this crystal's is often half the real one, or less."]}, "run_times": {"this_property": ["Drawing of randomly displaced supercells: 1 s on 4 vCPUs (AMD EPYC).", "r²SCAN single point, 54 runs: from 39 s (60 atoms, 12 k-points) to 6.1 min (100 atoms, 36 k-points) on 16 vCPUs (AMD EPYC), summing to 92 min.", "r²SCAN DFPT permittivity and Born charges with their ground state (20 atoms, 5×5×5 k-mesh, further k-points of its own for the field's response): 1.7 min on 16 vCPUs (AMD EPYC).", "phono3py and FourPhonon, phonon Boltzmann transport with three-phonon scattering and randomly sampled four-phonon processes, after a fit of force constants to given forces (20 atoms, 343 three-phonon q-points): 93 s on 16 vCPUs (AMD EPYC).", "Together these used 25 vCPU-hours."]}}